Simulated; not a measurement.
{"formula": "C11H9N3O4", "space_group": "P2_1/m", "property": "effective masses", "method": {"name": "r²SCAN+rVV10 without spin–orbit coupling or phonons, as the bare bands' conductivity masses, averaged over each edge's carriers at 300 K", "program": "The DFT code and BoltzTraP2 26.3.1"}, "notes": ["A carrier's mass is the harmonic mean over directions.", "The distance to the next band is the least at one k-point, among the states within 0.1 eV of the edge.", "Values are capped at 50 mₑ. A heavier mass is only rough, and the interpolation's noise can make it far too light.", "Coordinates of k are in the reciprocal axes of the conventional cell.", "The remaining notes are on the crystal's structure and ground state.", "The gap in r²SCAN+rVV10 is typically 20 to 30% too narrow, by our tests."], "caution": "Some of these results are doubtful; see the notes after them.", "structure": {"cell": {"a": 9.16, "b": 6.498, "c": 9.49, "beta": 117.5}, "sites": [["C", "2e", 0.0355, 0.25, 0.1592], ["C", "2e", 0.0838, 0.25, 0.028], ["C", "2e", 0.1101, 0.25, 0.4222], ["C", "2e", 0.4225, 0.25, 0.8333], ["C", "2e", 0.8704, 0.25, 0.1258], ["C", "2e", 0.8995, 0.25, 0.5233], ["C", "2e", 0.9447, 0.25, 0.3889], ["C", "4f", 0.4412, 0.5691, 0.2917], ["C", "4f", 0.4689, 0.0651, 0.7916], ["H", "2e", 0.2054, 0.25, 0.5442], ["H", "2e", 0.3488, 0.25, 0.8958], ["H", "2e", 0.6713, 0.25, 0.6063], ["H", "2e", 0.7742, 0.25, 0.004], ["H", "2e", 0.9879, 0.25, 0.7926], ["H", "4f", 0.3965, 0.067, 0.3251], ["H", "4f", 0.4315, 0.5809, 0.8189], ["O", "2e", 0.0206, 0.25, 0.6612], ["O", "2e", 0.2273, 0.25, 0.054], ["O", "2e", 0.7501, 0.25, 0.4886], ["O", "2e", 0.9555, 0.25, 0.8871], ["N", "2e", 0.1562, 0.25, 0.3084], ["N", "2e", 0.6, 0.25, 0.6686], ["N", "2e", 0.8247, 0.25, 0.2397]], "relaxed_in": "r²SCAN+rVV10", "starting_structure": "a measured one from the Crystallography Open Database"}, "values": {"electron_mass_mₑ": 5.8, "electron_masses_by_direction_mₑ": {"along c": 2.5, "along b": 8.6, "normal to the bc plane": "over 50"}, "electron_density_of_states_mass_mₑ": 9.1, "effective_density_of_conduction_states_at_300_K_per_cm3": 6.8e+20, "conduction_bottom_at": "Γ", "distance_to_the_next_conduction_band_eV": 0.0, "hole_mass_mₑ": 4.0, "hole_masses_by_direction_mₑ": {"at 14° from c": 1.8, "at 14° from the normal to the bc plane": 7.9, "along b": 16}, "hole_density_of_states_mass_mₑ": 7.1, "effective_density_of_valence_states_at_300_K_per_cm3": 4.7e+20, "valence_top_at": "zone-boundary point k = (0.5, 0.5, −0.5)", "distance_to_the_next_valence_band_eV": 0.0}, "ground_state": {"method": "r²SCAN+rVV10", "program": "dft", "energy_above_hull_meV_per_atom": 232, "magnetic_order": "none"}, "notes_on_the_results": {"notes": ["Electrons, whose edge lies at Γ: 2.53 mₑ along c, 8.60 along b and 290 normal to the bc plane, with a harmonic mean of 5.83. Their density-of-states mass, with all bands and valleys, is 9.06 mₑ. At the edge's own wavevector, the next band lies 0.40 eV higher. Among the states within 0.1 eV of the edge, that vertical distance falls to zero.", "Two bands meet at the valence top, to within 5 meV.", "The remaining notes are on the crystal's structure and ground state.", "Its volume ends 6% smaller than in the measured structure from which it began. The calculation leaves out thermal and zero-point expansion."], "on_the_method": {"known_error": "We have no test on bands as narrow as its electrons' and holes', whose masses depend strongly on the functional, and whose real carriers often hop as small polarons."}}, "run_times": {"this_property": ["r²SCAN+rVV10 single point with band energies, 7 runs (54 atoms, 24 k-points): from 7 s (bands at 2 k-points) to 69 s (bands at 320 k-points) on 16 vCPUs (AMD EPYC), summing to 3.2 min.", "BoltzTraP2, band interpolation and Boltzmann transport (54 atoms, 4 bands, 439 irreducible k-points): 15 s on 4 vCPUs (AMD EPYC).", "Together these used 52 vCPU-minutes."]}}